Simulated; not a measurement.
{"formula": "GaCrS3", "space_group": "C2/c", "property": "lattice thermal conductivity", "of": {"temperature_K": 600}, "method": {"name": "the phonons' Boltzmann equation with three-phonon, four-phonon and isotope scattering but none by spins, and wave-like tunnelling between branches, on forces from r²SCAN", "program": "The DFT code, phono3py 4.13 and FourPhonon 1.3, with our own scripts for the force constants", "known_error": "In our test of r²SCAN near 300 K on 7 crystals with such strongly damped phonons, it was typically a factor of 1.4 from the measured value, and mostly too low. None of those was a metal or a magnet, or held hydrogen."}, "notes": ["The crystal is taken as perfectly ordered, and any mixing of its elements on one kind of site, as in a solid solution, would usually lower the conductivity, and greatly if their masses differ widely.", "The conductivity is a mean over directions, for the perfect lattice as it is at 0 K, whether or not that survives to this temperature.", "The force constants were fitted to the forces in 36 randomly displaced supercells, with Born charges found by perturbation theory with PBEsol+U, on the crystal as relaxed in that, with a U of 2.8 eV on Cr.", "The strongest bonds set the cubic forces' share, which says little of a loosely held atom.", "The carriers' medians are weighted by the heat that each mode carries, and that of the free path needn't be the product of the other two. These medians follow whichever modes still carry the heat, so more scattering can raise them.", "Branches are counted from the lowest at each wavevector.", "The phonons' mesh has 350 wavevectors, and a listed mode's share of the heat is that of all its equivalent wavevectors together. The modes nearest Γ also stand for the longer waves that the mesh misses, so their shares, and those of the lowest frequencies, depend on the mesh. The four-phonon rates are sampled at random, so the lifetime and share of a mode that is scattered mostly that way can be far off.", "Tunnelling between branches is in the conductivity, and is left out of the shares of the heat and of the medians.", "An element's sites are numbered in the order in which the structure lists them.", "The heat capacity and the diffusivity too are the vibrations' alone.", "Wavevectors q are in the reciprocal axes of the conventional cell.", "The remaining notes are on the crystal's structure and ground state.", "r²SCAN can choose the wrong magnetic order, or give one to a crystal that really has none."], "caution": "Some of these results are doubtful; see the notes after them.", "structure": {"cell": {"a": 11.558, "b": 10.629, "c": 6.221, "beta": 100.23}, "sites": [["Ga", "8f", 0.1822, 0.0939, 0.2981], ["Cr", "4e", 0, 0.4107, 0.25], ["Cr", "4e", 0, 0.7571, 0.25], ["S", "8f", 0.1097, 0.4129, 0.6215], ["S", "8f", 0.122, 0.267, 0.1023], ["S", "8f", 0.1273, 0.0899, 0.6276]], "relaxed_in": "r²SCAN", "starting_structure": "a calculated one from the Alexandria database"}, "values": {"conductivity_W_per_m_K": 3.5, "conductivity_by_axis_W_per_m_K": {"a": 2.8, "b": 3.4, "c": 4.4}, "isotopically_pure_conductivity_W_per_m_K": 3.5, "conductivity_in_100_nm_grains_W_per_m_K": 2.0, "conductivity_by_axis_within_one_100_nm_grain_W_per_m_K": {"a": 1.5, "b": 1.9, "c": 2.5}, "frequency_below_which_heat_is_carried_in_100_nm_grains_cm-1": {"50%": 56, "90%": 158}, "percent_of_heat_by_the_lowest_three_branches_in_100_nm_grains": 78, "lattice_thermal_diffusivity_mm2_per_s": 1.7, "isochoric_heat_capacity_MJ_per_m3_K": 2.13, "heat_carriers": {"median_free_path_nm": 90, "median_speed_km_per_s": 3.4, "median_lifetime_ps": 22, "percent_of_heat_capacity_that_carries_half_the_heat": 0.24}, "frequency_below_which_heat_is_carried_cm-1": {"50%": 47, "90%": 98}, "percent_of_heat_by_frequency_cm-1": {"0 to 40": 44, "40 to 60": 28, "60 to 80": 17, "80 to 100": 2, "100 to 120": 2, "120 to 140": 1, "140 to 160": 1, "160 to 180": 1, "over 180": 4}, "percent_of_heat_by_branch": {"1": 22, "2": 38, "3": 29, "4": 0, "5": 0, "6": 1, "7 to 60": 10}, "modes_that_carry_the_most_heat": [{"branch": 3, "at": "q = (0, 1/5, 0)", "equivalent_wavevectors": 2, "frequency_cm-1": 39, "speed_km_per_s": 6.0, "lifetime_ps": 41, "percent_of_heat": 5.1}, {"branch": 3, "at": "q = (0, 0, 1/7)", "equivalent_wavevectors": 2, "frequency_cm-1": 49, "speed_km_per_s": 6.1, "lifetime_ps": 28, "percent_of_heat": 4.6}, {"branch": 2, "at": "q = (1/5, 1/5, 0)", "equivalent_wavevectors": 4, "frequency_cm-1": 30, "speed_km_per_s": 3.5, "lifetime_ps": 55, "percent_of_heat": 3.9}, {"branch": 3, "at": "q = (1/5, 0, −1/7)", "equivalent_wavevectors": 2, "frequency_cm-1": 56, "speed_km_per_s": 6.0, "lifetime_ps": 27, "percent_of_heat": 3.7}, {"branch": 2, "at": "q = (0, 0, 1/7)", "equivalent_wavevectors": 2, "frequency_cm-1": 29, "speed_km_per_s": 3.7, "lifetime_ps": 64, "percent_of_heat": 3.7}, {"branch": 3, "at": "q = (0, 1/5, 1/7)", "equivalent_wavevectors": 4, "frequency_cm-1": 62, "speed_km_per_s": 5.7, "lifetime_ps": 17, "percent_of_heat": 3.6}, {"branch": 3, "at": "q = (1/5, 0, 0)", "equivalent_wavevectors": 2, "frequency_cm-1": 35, "speed_km_per_s": 5.8, "lifetime_ps": 33, "percent_of_heat": 3.4}, {"branch": 2, "at": "q = (0, 1/5, 1/7)", "equivalent_wavevectors": 4, "frequency_cm-1": 37, "speed_km_per_s": 3.6, "lifetime_ps": 38, "percent_of_heat": 3.4}], "heat_capacity_weighted_anharmonic_linewidth_percent_of_frequency": 4.9, "that_linewidth_without_four_phonon_scattering_percent": 2.3, "cubic_forces_at_classical_thermal_displacements_percent_of_harmonic": 23, "four_phonon_percent_of_heat_carrying_phonons_scattering": 16, "tunnelling_percent_of_conductivity": 10}, "ground_state": {"method": "r²SCAN", "program": "dft", "energy_above_hull_meV_per_atom": 43, "magnetic_order": "antiferromagnetic"}, "notes_on_the_results": {"notes": ["The forces are those of the antiferromagnetic state that was calculated, at 0 K. Its spins then have less symmetry than the crystal, so the fit averages the force constants over their domains, and misses the harmonic forces by 0.4%. Heat that the spins carry is left out, and so is their scattering of phonons. That scattering would lower the lattice's part, above all where the spins are disordered. In our test at 300 K, MnF₂, MnO and MnTe, and NiO and Fe₂O₃ with a U, came out at 0.7 to 1.4 times their measured conductivities, but Cr₂O₃ at 3.4 times.", "The conductivity would be 24% higher without four-phonon scattering, and unchanged in the relaxation-time approximation.", "Our own correction for the longest sound waves, which phono3py's mesh samples poorly, gives 21% of the conductivity.", "The grains' walls are taken to scatter every phonon. The conductivity in grains includes 0.34 W/(m K) of tunnelling, which was calculated again with the walls' scattering added to the modes' widths. The values by axis within one grain include tunnelling.", "Tunnelling isn't calculated again for the mean values without four-phonon scattering and with one isotope of each element, but is held at 0.34 W/(m K).", "By the fitted force constants, the lowest optical mode at Γ is 89 cm⁻¹, with 57% of its kinetic energy on Ga, 31% on S (14% on S3 and 13% on S2) and 13% on Cr (10% on Cr2); and the lowest mode of the waves that double the cell, at q = (1/2, 1/2, 0), is 61 cm⁻¹, with 38% of its kinetic energy on Ga, 36% on S (18% on S1 and 11% on S2) and 26% on Cr (16% on Cr1 and 10% on Cr2). A mode can be low because its atoms are heavy, so these shares needn't show which atom is held most loosely.", "At 600 K its phonons are strongly damped. Heat then also shifts their frequencies, which is left out, and can change the value by a third or more.", "A separate calculation of its harmonic spectrum, by frozen waves, found no imaginary mode at its own wavevectors.", "The remaining notes are on the crystal's structure and ground state.", "The crystal lies 43 meV per atom above another structure of this formula, one built by analogy with a form of GaCrSe₃, in space group Pnma.", "Without a U, the gap in r²SCAN of a compound with moments on an open d shell can be several times too narrow."]}, "run_times": {"this_property": ["Drawing of randomly displaced supercells: 2 s on 4 vCPUs (AMD EPYC).", "r²SCAN single point, 40 runs (spin-polarised): from 40 s (160 atoms, 2 k-points) to 8.1 min (200 atoms, 2×2×2 k-mesh) on 16 vCPUs, summing to 91 min.", "PBEsol+U single point, 3 runs (40 atoms, spin-polarised): from 11 s (18 k-points) to 52 s (64 k-points) on 16 vCPUs (Intel Xeon), summing to 1.7 min.", "PBEsol+U relaxation (40 atoms, 30 k-points, spin-polarised, 6 steps): 43 s on 16 vCPUs (Intel Xeon).", "PBEsol+U single point with band energies, 4 runs (40 atoms, 60 k-points, spin-polarised): from 52 s (bands at 15 k-points) to 2.9 min (bands at 139 k-points) on 16 vCPUs (Intel Xeon), summing to 6.5 min.", "PBEsol+U DFPT permittivity and Born charges with their ground state (40 atoms, 32 k-points, further k-points of its own for the field's response, spin-polarised): 15 min on 16 vCPUs (Intel Xeon).", "phono3py and FourPhonon, phonon Boltzmann transport with three-phonon scattering and randomly sampled four-phonon processes, after a fit of force constants to given forces (20 atoms, 350 three-phonon q-points): 4.2 min on 16 vCPUs (AMD EPYC).", "Together these used 32 vCPU-hours."]}}